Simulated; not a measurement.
{"formula": "Ti2TaSn", "space_group": "Cmcm", "property": "magnetic ground state among collinear orders", "method": {"name": "r²SCAN", "program": "dft", "known_error": "On metals with no moment on V to Ni or in an f shell in our tests, it told rightly whether a magnet has a net moment or is an antiferromagnet in 4 of 7, gave moments to 7 of 18 that have no magnetic order, and made weak magnets' moments several times too large. Its competing phases and elements may have used any of our builds. Put on one zero, their energies agreed within 0.13 meV per atom in nine of ten, but about one magnetic run in fifty ended in another state."}, "notes": ["The values leave out spin–orbit coupling."], "caution": "Some of these results are doubtful; see the notes after them.", "values": {"magnetic_order": "none", "kind_of_order_is_decided_in_this_method": true, "net_moment_μB_per_formula_unit": 0.0}, "structure": {"cell": {"a": 6.264, "b": 9.669, "c": 4.726}, "sites": [["Ti", "8g", 0.2458, 0.1028, 0.25], ["Ta", "4c", 0, 0.3693, 0.25], ["Sn", "4c", 0, 0.8417, 0.25]], "relaxed_in": "r²SCAN", "starting_structure": "a calculated one, made by putting other elements into a structure from the Materials Project or the Crystallography Open Database and relaxing it with the learned potential PET-OMat"}, "ground_state": {"method": "r²SCAN", "program": "dft", "energy_above_hull_meV_per_atom": 0}, "notes_on_the_results": {"notes": ["Learned potentials relaxed some other structures of this formula and put them higher, and DFT didn't calculate them, so one may still be lower.", "No lower state came from starting with parallel or opposed spins."]}}